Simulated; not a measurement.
{"series": "Mg through openings in monolayer 1H-NbS₂", "what_changes": "the opening", "about": "These values are gathered from the members' own records, and the series may have further members that aren't given here. A pair of members is compared in the methods that have both. The methods disagree on it if two put it in opposite orders, each by more than any stated margin, and it's otherwise too close to tell if one is within that margin. Signs are counted likewise. A percentage is null where the mean size is within the margin. Agreement between methods doesn't show that they're right.", "quantities": [{"quantity": "the barrier for one neutral atom to pass through, from where it lands on the upper face (0 where it falls into the opening; a low one can hide a deep trap, as it leaves out the energy to get away), in eV", "methods_and_checks": ["Plane-wave PAW DFT in our DFT code, on a neutral, free-standing sheet. r²SCAN+rVV10 (in TaS₂ and NbS₂, rev-vdW-DF2) relaxed the minima and paths, which the learned potential PET-MAD-S 1.6 proposed, and the other functionals are single points at its structures. The barriers are unchecked, as we found no measured one for a metal's passage through a known opening. Against related measurements, mostly on supported sheets or bulk crystals, r²SCAN+rVV10 missed two of our marks. Taking a top under the free atom's energy plus 0.3 eV as passable, it gave 4 of 5 reported outcomes (3 of them inferred with DFT's help), but not the only one that was blocked, Au at bilayer silica. For K on graphene it gave a binding 46% (0.46 eV) stronger, and a height just over 7% lower, than those on graphite, against marks of 25% and 7%. It met our marks on 6 bond lengths in graphene's holes (1.2% off on average; 4 are EXAFS fits of N-doped carbon powders) and on adatoms' sites and magnetism (5 of 6 right, but not Co's site). The search can miss a lower path or minimum. A second one, with other random starts and twice the effort, moved 5 of 58 random cases' barriers by over 0.1 eV: one down by 0.4 eV (53%), and four up by 8 to 14%. Another learned potential led DFT to a barrier over 0.1 eV lower in 2 of 27 (by 4 to 5%), and to such a deeper minimum in 1 of 28 (by 7% of its binding). Cells about twice as large moved 10 barriers by 0.05 eV on average (1.5% of their mean, but 45% of the smallest), and their binding energies by up to 7%, though the cases that depend most on the k-mesh weren't among them. In 4 cases VASP, on the same structures, differed by up to 0.02 eV in the barrier (at most 8%) and up to 0.13 eV in the binding energy (29% of that one)."], "members": [{"member": "no defect", "rev-vdW-DF2": 4.11, "r²SCAN+rVV10": 4.41, "RPBE": 3.81}, {"member": "one S vacancy in the upper face", "rev-vdW-DF2": 2.32, "RPBE": 2.09}, {"member": "two S vacancies, one in each face and as close as they can be", "rev-vdW-DF2": 1.95, "RPBE": 1.78}]}, {"quantity": "the atom's binding energy in the deepest minimum that was found at the opening with the sheet's atoms in their places, from the free atom (positive where it binds), in eV", "methods_and_checks": ["Plane-wave PAW DFT in our DFT code, on a neutral, free-standing sheet. r²SCAN+rVV10 (in TaS₂ and NbS₂, rev-vdW-DF2) relaxed the minima and paths, which the learned potential PET-MAD-S 1.6 proposed, and the other functionals are single points at its structures. The barriers are unchecked, as we found no measured one for a metal's passage through a known opening. Against related measurements, mostly on supported sheets or bulk crystals, r²SCAN+rVV10 missed two of our marks. Taking a top under the free atom's energy plus 0.3 eV as passable, it gave 4 of 5 reported outcomes (3 of them inferred with DFT's help), but not the only one that was blocked, Au at bilayer silica. For K on graphene it gave a binding 46% (0.46 eV) stronger, and a height just over 7% lower, than those on graphite, against marks of 25% and 7%. It met our marks on 6 bond lengths in graphene's holes (1.2% off on average; 4 are EXAFS fits of N-doped carbon powders) and on adatoms' sites and magnetism (5 of 6 right, but not Co's site). The search can miss a lower path or minimum. A second one, with other random starts and twice the effort, moved 5 of 58 random cases' barriers by over 0.1 eV: one down by 0.4 eV (53%), and four up by 8 to 14%. Another learned potential led DFT to a barrier over 0.1 eV lower in 2 of 27 (by 4 to 5%), and to such a deeper minimum in 1 of 28 (by 7% of its binding). Cells about twice as large moved 10 barriers by 0.05 eV on average (1.5% of their mean, but 45% of the smallest), and their binding energies by up to 7%, though the cases that depend most on the k-mesh weren't among them. In 4 cases VASP, on the same structures, differed by up to 0.02 eV in the barrier (at most 8%) and up to 0.13 eV in the binding energy (29% of that one)."], "members": [{"member": "no defect", "rev-vdW-DF2": 2.9, "RPBE": 2.44}, {"member": "one S vacancy in the upper face", "note": "In rev-vdW-DF2 a minimum away from the opening lies 0.3 eV deeper.", "rev-vdW-DF2": 2.12, "r²SCAN+rVV10": 2.48, "RPBE": 1.81}, {"member": "two S vacancies, one in each face and as close as they can be", "rev-vdW-DF2": 2.52, "r²SCAN+rVV10": 2.92, "RPBE": 2.19}]}]}